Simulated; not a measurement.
{"formula": "Fe2Rh3", "space_group": "I4/mmm", "property": "orbital make-up of the electronic states", "method": {"name": "r²SCAN, with Löwdin's projections of the states", "program": "our DFT code", "known_error": "In our tests on 61 crystals, our DFT code and VASP agreed within 0.05 eV on a centre and 1 point on a share nine times in ten, but another choice of orbitals often changes a share by 10 to 60% of itself, and typically moves a centre by 0.1 eV, or by 0.3 for an early metal's d and 0.7 for a metal's p."}, "notes": ["Our DFT code projects the states on free atoms' orbitals, made orthogonal by Löwdin's method, and our own script averages over energy, so counts and shares are approximate.", "A shell's centre is the mean energy of the middle 80% of its filled states, over all its element's atoms, and its marks are the means around their 10% and 90% points. Its count includes its share of the bonds, so a formally empty shell has one too.", "Energies are from the Fermi level, and states are counted down to −12 eV. A shell may have gaps between its marks, so its centre is a mean and needn't be a level. Weight in a distant band can pull a mark far out, and the centre too.", "Densities of states are of both spins, and are converged to about 5%, except beside narrow peaks and in dips. Those at the Fermi level are averaged over about 0.1 eV, so beside a steep edge they take in its tail.", "The rest of the states lies in shells that aren't named, such as most elements' outer s, or in no orbital, as between the atoms. Most metals' empty p shells aren't projected on, so their neighbours' counts and shares take in part of that weight.", "The remaining notes are on the crystal's structure and ground state.", "r²SCAN puts the magnetic metals Cr, Fe and Co too low in energy beside many of their compounds, so one that has been made can seem unstable, most of all where that element is among its competing phases.", "r²SCAN can give a metal moments that are too large, or that the real one lacks, and can choose the wrong order."], "caution": "The crystal's structure or ground state is in some doubt; see the notes after the results.", "structure": {"cell": {"a": 2.978, "c": 15.386}, "sites": [["Fe", "4e", 0, 0, 0.4003], ["Rh", "2a", 0, 0, 0], ["Rh", "4e", 0, 0, 0.1907]], "relaxed_in": "r²SCAN", "starting_structure": "a calculated one from the Alexandria database"}, "values": {"filled_shells": {"Fe 3d": {"electrons_per_atom": 6.4, "centre_eV": -3.85, "lower_mark_eV": -5.6, "upper_mark_eV": -1.5}, "Rh 4d": {"electrons_per_atom": 8.3, "centre_eV": -2.89, "lower_mark_eV": -5.2, "upper_mark_eV": -0.9}}, "states_at_the_fermi_level_per_eV_per_atom": 0.27, "mean_states_per_eV_per_atom_in_ranges_from_the_fermi_level": {"−1.5 to 0 eV": 0.91, "−0.3 to 0 eV": 0.34, "0 to 0.3 eV": 0.35, "0 to 1.5 eV": 1.0}, "shares_at_the_fermi_level_percent": {"Rh 4d": 56, "Fe 3d": 19, "the rest": 25}, "states_at_the_fermi_level_per_eV_per_atom_of_its_element": {"Fe 3d": 0.13, "Rh 4d": 0.25}}, "ground_state": {"method": "r²SCAN", "program": "our DFT code", "energy_above_hull_meV_per_atom": 12, "magnetic_order": "ferromagnetic"}, "notes_on_the_results": {"notes": ["Within 1.5 eV of the Fermi level the density of states, per eV and atom and averaged over about 0.1 eV, is highest (1.48) at +1.00 eV. Within 1.5 eV of the Fermi level it is lowest (0.27) at the Fermi level.", "The remaining notes are on the crystal's structure and ground state.", "The crystal's relaxation moved far from the starting structure.", "The ground state leaves out spin–orbit coupling, which is strong on Rh, and can change or remove the moments, and with them the order and any gap."]}, "run_times": {"this_property": ["Our DFT code, r²SCAN single point with density of states (5 atoms, 12×12×12 k-mesh, 22×22×22 k-mesh for the density of states, spin-polarised): 37 s on 16 vCPUs (AMD EPYC)."]}}